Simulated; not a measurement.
{"material": "amorphous Sn₆₅In₂₆Al₉ oxide", "nominal_atomic_percent": {"Al": 3.19, "In": 9.2, "O": 64.6, "Sn": 23.01}, "how_its_cells_were_made": "The learned potential PET-MAD-S 1.6 cooled 6 melts of about 99 atoms (starting temperature 3400 to 3800 K) at 74 to 250 K/ps, with its pressure corrected to DFT's, to 45% of their starting temperature, and then to 300 K in a few ps. VASP, in r²SCAN+rVV10 without spin, then relaxed each glass's atoms and volume at 0 K. Springs kept the hot anions from pairing. So fast a quench leaves more disorder than a real glass has, and the composition may really crystallise or unmix.", "cell": "Number 6 of 6. One cell's values scatter about the glass's.", "atoms_in_the_cell": {"Al": 4, "In": 10, "O": 67, "Sn": 23}, "structure": {"method": "A learned potential's quench, last relaxed in r²SCAN+rVV10 by our DFT code.", "cubic_cell_side_angstrom": 11.04, "positions_angstrom": {"Al": [[3.88, 10.34, 7.53], [9.1, 7.86, 10.57], [7.54, 5.62, 9.09], [7.68, 7.03, 2.19]], "In": [[10.01, 10.03, 8.63], [0.63, 1.75, 1.81], [8.6, 9.13, 4.89], [7.06, 9.95, 1.5], [9.76, 6.46, 7.21], [1.16, 6.3, 0.46], [9.77, 4.41, 1.84], [3.4, 6.0, 5.45], [8.59, 1.57, 10.7], [5.25, 9.25, 4.35]], "O": [[10.45, 8.22, 4.99], [2.58, 6.58, 1.87], [9.33, 9.65, 10.69], [7.31, 3.01, 4.43], [10.2, 2.78, 3.21], [10.56, 5.1, 0.1], [0.06, 5.22, 8.4], [6.57, 2.15, 10.57], [5.94, 10.17, 10.75], [7.08, 9.01, 8.38], [5.51, 2.66, 2.36], [2.16, 9.62, 7.65], [8.16, 7.3, 6.06], [4.07, 2.58, 9.22], [10.06, 2.72, 5.99], [9.15, 10.33, 6.62], [6.69, 9.62, 5.83], [2.23, 9.26, 0.67], [6.12, 6.6, 8.65], [4.33, 8.81, 8.65], [7.37, 1.69, 6.72], [1.47, 2.97, 8.16], [11.01, 10.93, 2.01], [10.59, 5.52, 5.4], [4.4, 5.13, 3.74], [2.52, 2.54, 1.94], [9.24, 6.36, 2.64], [4.47, 4.48, 0.61], [8.11, 4.9, 7.56], [8.38, 0.35, 9.02], [7.64, 7.88, 0.58], [4.03, 1.73, 4.3], [0.94, 10.37, 5.32], [1.44, 1.96, 10.51], [2.83, 10.62, 3.13], [5.02, 3.56, 6.2], [5.64, 10.76, 2.85], [8.05, 3.3, 1.73], [2.95, 1.13, 6.98], [8.76, 6.9, 9.18], [4.41, 8.07, 2.9], [2.1, 7.2, 9.79], [7.41, 4.8, 10.55], [11.04, 0.63, 7.66], [1.02, 1.74, 4.67], [1.98, 6.88, 6.79], [3.9, 10.11, 5.73], [4.09, 1.24, 0.44], [3.64, 5.11, 7.76], [2.24, 4.12, 5.62], [0.78, 10.3, 9.84], [5.01, 7.4, 5.67], [1.97, 4.6, 10.32], [1.98, 7.63, 4.44], [5.41, 0.23, 7.96], [9.07, 0.3, 4.28], [10.78, 7.71, 11.02], [10.78, 8.27, 7.72], [0.58, 4.97, 3.04], [7.43, 8.54, 3.16], [6.49, 5.73, 2.06], [8.16, 0.63, 1.57], [3.3, 11.01, 9.31], [4.75, 7.43, 0.24], [10.27, 2.55, 0.44], [0.48, 8.21, 2.37], [9.45, 2.85, 9.06]], "Sn": [[3.13, 3.06, 11.03], [5.83, 8.28, 9.92], [6.46, 7.68, 6.95], [1.1, 8.58, 6.23], [10.99, 6.77, 3.75], [6.37, 3.81, 0.82], [0.1, 3.64, 9.81], [4.54, 6.23, 1.87], [5.17, 0.88, 9.85], [7.3, 10.88, 7.4], [5.34, 3.38, 4.29], [10.48, 0.7, 5.69], [1.63, 1.0, 8.71], [1.96, 5.79, 8.44], [8.33, 1.85, 3.18], [4.18, 1.06, 2.4], [8.59, 3.04, 7.29], [2.48, 8.58, 2.62], [2.53, 9.1, 9.67], [2.6, 0.48, 5.02], [0.12, 9.56, 0.69], [3.38, 3.19, 7.25], [0.43, 3.76, 4.78]]}}, "density": {"method": "The volume that VASP's r²SCAN+rVV10 gave after the learned potential's quench.", "known_error": "It was 4% from the measured density (root mean square) in 45 oxide glasses and dense films.", "g_per_cm3": 6.24}, "thermal_conductivity": {"method": "Calculated by the harmonic theory of Allen and Feldman, in r²SCAN+rVV10 without spin, by our plane-wave PAW DFT code. That relaxed the cell's atoms again at its volume, to 0.003 eV/Å, and found its force constants by perturbation theory, at 500 eV and Γ. They were interpolated to 4×4×4 wavevectors, with the long-ranged forces of the Born charges. A mode's diffusivity sums its couplings to the others by the heat flux, and we gave that sum's delta function a Gaussian's standard deviation of 1.1 meV, which is four spacings of the lower half of the modes. The modes have Bose–Einstein statistics, and the structure is frozen at every temperature. Anharmonicity, the long free paths of sound waves, any electrons' heat and a film's interfaces are left out.", "known_error": "It usually reads low, and it failed its check on films. For about 55 bulk oxide glasses at room temperature, it gave a median 0.8 of the measured value, and 0.65 to 1.1 for eight in ten. About a quarter of those were measured as diffusivities, which we multiplied by our own heat capacities. For 19 oxide and nitride films the median was 0.8 too, but that range was 0.5 to 1.6, and it predicted the changes between one laboratory's films no better than assuming none. In–Zn and In–Ga–Zn oxides read 0.45 to 0.75, and no oxide of Hf or Zr could be checked. Other temperatures are nearly unchecked, and the cold values can be much lower still, as Si₃N₄'s was at 100 K.", "at_300_k_w_per_m_k": 0.791, "along_x_y_and_z_at_300_k_w_per_m_k": [0.745, 0.823, 0.805], "by_temperature_w_per_m_k": {"100 K": 0.43, "150 K": 0.572, "200 K": 0.671, "250 K": 0.741, "300 K": 0.791, "400 K": 0.852, "500 K": 0.886, "600 K": 0.906}}, "dielectric_response": {"method": "Perturbation theory in r²SCAN+rVV10 by our DFT code, on a shifted 2×2×2 mesh, with the ions' part from the harmonic modes at Γ. One soft mode can dominate that part in a cell.", "known_error": "These weren't themselves checked against measurements. In 356 oxide cells both constants were a median 2% above those of a method in VASP, whose static constant erred by about 25% against measured oxides. That one was 1.6 to 1.8 times too high for five of nine films with much La or Zr, and only 0.4 to 0.6 of the four highest measured constants, those of Nb₂O₅, SrTa₂O₆, LaLuO₃ and a bismuth borate.", "electronic_dielectric_constant": 4.09, "static_dielectric_constant": 14.2, "mean_born_charges_e": {"Al": 2.85, "In": 3.35, "O": -2.06, "Sn": 4.04}}, "notes_on_the_results": {"remarks": ["1 of the 6 melts showed Bragg peaks at first, and ended amorphous only when cooled again, faster."]}, "run_times": ["r²SCAN+rVV10 relaxation, perturbation theory with a field and Allen–Feldman sums in our DFT code (104 atoms): 710 s on 16 vCPUs (AMD EPYC)."]}